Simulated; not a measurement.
{"material": "MoB on β-Ga₂O₃(001)", "family": "contacts to zinc oxide and gallium oxide", "design": {"semiconductor": "beta-Ga2O3", "face": "(001)", "contact": "MoB"}, "name": "MoB on β-Ga₂O₃(001)", "semiconductor": "beta-Ga2O3", "semiconductor_face": "(001)", "contact": "MoB", "contact_structure": "relaxed from COD 9008953", "contact_space_group": "I4_1/amd", "spin": "none, so any magnetic order is left out", "terminating_element": null, "segregated_element": null, "method": "Periodic cells of alternating semiconductor and contact, each with two interfaces and its own orientation of the contact, which takes the strain. The learned potential PET-MAD chose each cell's endings and arrangement. The DFT code then relaxed all but the semiconductor's middle in r²SCAN (PAW, 480 eV). A barrier joins r²SCAN's Fermi level to the bulk's HSE06 band edges through the electrostatic potential in that middle. It and the interface energy are means of the cell's two interfaces. The interface energy is against the bulk semiconductor and the strained contact, whose strain energy is the learned potential's, at the chemical potentials given, which are in the middle of any range that is left free, and against the pure element for any added atoms. That with no reservoir has each cell at the potentials that favour it least, of those that the two crystals allow. A relaxation has settled once its forces are under 0.12 eV/Å and the next step promises under 0.03 eV, or once they are under 0.35 eV/Å and two steps have gained under 0.03 eV.", "check_against_measurements": {"summary": "This method failed its comparison with measurements on such contacts. Against published electron barriers of 28 contacts on ZnO and β-Ga₂O₃, it was 0.57 eV off (root mean square), and 0.28 eV too low on average. The difference between two contacts was 0.75 eV off, which is worse than the 0.25 eV of predicting none, as it makes barriers vary with the metal far more than measured ones do. Compounds and interface energies are unchecked. That comparison came before the search was made to favour stoichiometric faces, and a rerun of most of its cases was still worse than predicting none. The calculated gaps of ZnO and β-Ga₂O₃ are only 2.50 and 4.19 eV, against a measured 3.35 (as quoted in Allen's thesis, University of Canterbury, 2008) and 4.88 (as quoted by Mock et al., Physical Review B 96, 245205, 2017), so hole barriers are probably too low. So these values are this method's, and aren't known to be a real contact's.", "properties": {}}, "notes": ["with one cell, the barrier is that of the arrangement found, and another search could give a different one", "every interface is clean and at 0 K; the search lets the outer 3 to 4 Å of each crystal mix, which for a reactive metal can take up most or all of the contact, as that may be only 11 Å thick", "the search is short and can miss the lowest arrangement, and the barriers have no image lowering or band bending", "the k-mesh is shifted to leave out the zone's centre, so states at a band's very edge aren't sampled; a negative barrier means that the Fermi level lies in the band, and its size is rough", "in choosing the cells, any more or less O than a stoichiometric face has was priced at whichever end of the semiconductor's range of chemical potentials favours it least"], "caution": "Some of these results are doubtful; see the notes after them.", "electron_barrier_eV": 0.35, "hole_barrier_eV": 3.84, "hse06_band_gap_eV": 4.19, "interface_energy_J_per_m2": 2.19, "interface_energy_with_no_reservoir_J_per_m2": 2.19, "values_are": "means over the cells", "cells_without_a_result": 0, "barrier_standard_error_eV": 0.27, "barrier_standard_error_is": "from the 0.27 eV by which such a contact's cells usually scatter", "chemical_potentials_against_the_elements_eV": {"Ga": -2.61, "O": -1.74, "Mo": -0.53, "B": -0.53}, "cells": [{"contact_face": "(001)", "contact_strains_percent": [-1.7, -2.5], "area_angstrom2": 74.5, "formula": "B64Ga64Mo64O96", "electron_barrier_eV": 0.35, "hole_barrier_eV": 3.84, "interface_energy_J_per_m2": 2.19, "rough_electron_barriers_at_the_semiconductors_upper_and_lower_faces_from_the_field_in_its_middle_eV": [0.09, 0.61], "k_mesh": [4, 2, 1], "largest_force_eV_per_angstrom": 0.048, "relaxation_settled": true, "thickest_mixed_layer_angstrom": 0.0, "contact_atoms": 128, "contact_atoms_over_3.6_angstrom_from_the_semiconductors": 92, "structure_from_the_learned_potential": {"lattice_angstrom": [[-6.077, 0.0, 0.0], [0.0, -12.256, 0.0], [0.774, -1.543, 40.21]], "species": ["Mo", "Mo", "Mo", "Mo", "Mo", "Mo", "Mo", "Mo", "B", "B", "B", "B", "B", "B", "B", "B", "B", "B", "B", "B", "B", "B", "B", "B", "Mo", "Mo", "Mo", "Mo", "Mo", "Mo", "Mo", "Mo", "O", "O", "O", "O", "Ga", "Ga", "Ga", "Ga", "O", "O", "O", "O", "Ga", "Ga", "Ga", "Ga", "O", "O", "O", "O", "O", "O", "O", "O", "Ga", "Ga", "Ga", "Ga", "O", "O", "O", "O", "Ga", "Ga", "Ga", "Ga", "O", "O", "O", "O", "O", "O", "O", "O", "Ga", "Ga", "Ga", "Ga", "O", "O", "O", "O", "Ga", "Ga", "Ga", "Ga", "O", "O", "O", "O", "O", "O", "O", "O", "Ga", "Ga", "Ga", "Ga", "O", "O", "O", "O", "Ga", "Ga", "Ga", "Ga", "O", "O", "O", "O", "O", "O", "O", "O", "Ga", "Ga", "Ga", "Ga", "O", "O", "O", "O", "Ga", "Ga", "Ga", "Ga", "O", "O", "O", "O", "O", "O", "O", "O", "Ga", "Ga", "Ga", "Ga", "O", "O", "O", "O", "Ga", "Ga", "Ga", "Ga", "O", "O", "O", "O", "O", "O", "O", "O", "Ga", "Ga", "Ga", "Ga", "O", "O", "O", "O", "Ga", "Ga", "Ga", "Ga", "O", "O", "O", "O", "O", "O", "O", "O", "Ga", "Ga", "Ga", "Ga", "O", "O", "O", "O", "Ga", "Ga", "Ga", "Ga", "O", "O", "O", "O", "Mo", "Mo", "Mo", "Mo", "Mo", "Mo", "Mo", "Mo", "B", "B", "B", "B", "B", "B", "B", "B", "B", "B", "B", "B", "B", "B", "B", "B", "Mo", "Mo", "Mo", "Mo", "Mo", "Mo", "Mo", "Mo", "Mo", "Mo", "Mo", "Mo", "Mo", "Mo", "Mo", "Mo", "B", "B", "B", "B", "B", "B", "B", "B", "B", "B", "B", "B", "B", "B", "B", "B", "Mo", "Mo", "Mo", "Mo", "Mo", "Mo", "Mo", "Mo", "Mo", "Mo", "Mo", "Mo", "Mo", "Mo", "Mo", "Mo", "B", "B", "B", "B", "B", "B", "B", "B", "B", "B", "B", "B", "B", "B", "B", "B", "Mo", "Mo", "Mo", "Mo", "Mo", "Mo", "Mo", "Mo"], "cartesian_positions_angstrom": [[-2.296, -5.92, -14.86], [-5.334, -5.92, -14.86], [-2.255, -12.047, -14.86], [-5.293, -12.047, -14.86], [-5.324, -9.018, -14.829], [-5.306, -2.889, -14.829], [-2.286, -9.018, -14.829], [-2.267, -2.889, -14.829], [-3.826, -7.486, -14.077], [-0.788, -7.486, -14.077], [-0.728, -1.357, -14.076], [-3.766, -1.357, -14.076], [-0.769, -4.394, -14.042], [-3.807, -4.394, -14.042], [-0.745, -10.522, -14.04], [-3.783, -10.522, -14.04], [-3.833, -5.927, -13.157], [-0.794, -5.927, -13.157], [-0.719, -12.054, -13.156], [-3.757, -12.054, -13.156], [-0.78, -9.018, -13.057], [-3.818, -9.018, -13.057], [-0.738, -2.89, -13.06], [-3.776, -2.89, -13.06], [-2.343, -7.419, -12.344], [-5.381, -7.419, -12.344], [-5.25, -1.292, -12.344], [-2.211, -1.292, -12.344], [-2.266, -4.474, -12.259], [-5.304, -4.474, -12.259], [-2.285, -10.6, -12.254], [-5.324, -10.6, -12.254], [-2.664, -5.968, -10.766], [-5.702, -5.968, -10.766], [-1.892, -12.099, -10.765], [-4.93, -12.099, -10.766], [-1.326, -8.676, -10.341], [-4.364, -8.676, -10.341], [-0.167, -2.558, -10.332], [-3.206, -2.558, -10.332], [-3.01, -9.97, -10.119], [-6.048, -9.97, -10.119], [-1.546, -3.833, -10.112], [-4.584, -3.833, -10.112], [-0.219, -11.794, -9.466], [-4.345, -5.662, -9.462], [-3.258, -11.794, -9.465], [-1.307, -5.662, -9.462], [-0.151, -1.434, -8.819], [-1.367, -7.561, -8.822], [-4.405, -7.561, -8.822], [-3.19, -1.434, -8.82], [-2.938, -5.496, -8.132], [-4.658, -11.626, -8.132], [-5.976, -5.496, -8.132], [-1.62, -11.626, -8.132], [-2.979, -7.428, -7.417], [-6.018, -7.428, -7.416], [-4.618, -1.298, -7.416], [-1.58, -1.298, -7.416], [-4.567, -3.212, -7.192], [-3.03, -9.341, -7.194], [0.009, -9.341, -7.194], [-1.528, -3.212, -7.192], [-3.044, -4.168, -6.8], [-1.514, -10.297, -6.801], [-4.553, -10.297, -6.801], [-6.082, -4.168, -6.8], [-4.519, -7.06, -6.276], [-3.078, -0.931, -6.275], [-1.481, -7.06, -6.276], [-0.04, -0.931, -6.275], [-4.556, -10.769, -5.048], [-3.041, -4.642, -5.047], [-1.518, -10.769, -5.048], [-0.002, -4.642, -5.047], [-4.557, -7.505, -4.484], [-3.038, -1.377, -4.484], [-1.519, -7.505, -4.484], [0.0, -1.377, -4.484], [-4.557, -2.371, -4.196], [-3.038, -8.498, -4.196], [-1.519, -2.371, -4.196], [0.0, -8.498, -4.196], [-4.557, -4.28, -3.866], [-3.038, -10.408, -3.866], [-1.519, -4.28, -3.866], [0.0, -10.408, -3.866], [-4.557, -6.171, -3.178], [-3.038, -0.043, -3.178], [-1.519, -6.171, -3.178], [0.0, -0.043, -3.178], [-4.557, -10.242, -2.462], [-3.038, -4.115, -2.462], [-1.519, -10.242, -2.462], [0.0, -4.115, -2.462], [-4.557, -12.133, -1.775], [-3.038, -6.005, -1.775], [-1.519, -12.133, -1.775], [0.0, -6.005, -1.775], [-4.557, -1.787, -1.445], [-3.038, -7.915, -1.445], [-1.519, -1.787, -1.445], [0.0, -7.915, -1.445], [-4.557, -8.908, -1.156], [-3.038, -2.78, -1.156], [-1.519, -8.908, -1.156], [0.0, -2.78, -1.156], [-4.557, -5.652, -0.616], [-3.038, -11.78, -0.616], [-1.519, -5.652, -0.616], [0.0, -11.78, -0.616], [-4.557, -9.376, 0.616], [-3.038, -3.248, 0.616], [-1.519, -9.376, 0.616], [0.0, -3.248, 0.616], [-4.557, -6.119, 1.156], [-3.038, -12.247, 1.156], [-1.519, -6.119, 1.156], [0.0, -12.247, 1.156], [-4.557, -0.985, 1.445], [-3.038, -7.113, 1.445], [-1.519, -0.985, 1.445], [0.0, -7.113, 1.445], [-4.557, -2.894, 1.775], [-3.038, -9.022, 1.775], [-1.519, -2.894, 1.775], [0.0, -9.022, 1.775], [-4.557, -4.785, 2.462], [-3.038, -10.913, 2.462], [-1.519, -4.785, 2.462], [0.0, -10.913, 2.462], [-4.557, -8.857, 3.178], [-3.038, -2.729, 3.178], [-1.519, -8.857, 3.178], [0.0, -2.729, 3.178], [-4.557, -10.747, 3.866], [-3.038, -4.619, 3.866], [-1.519, -10.747, 3.866], [0.0, -4.619, 3.866], [-4.557, -0.401, 4.196], [-3.038, -6.529, 4.196], [-1.519, -0.401, 4.196], [0.0, -6.529, 4.196], [-4.557, -7.522, 4.484], [-3.038, -1.394, 4.484], [-1.519, -7.522, 4.484], [0.0, -1.394, 4.484], [-4.557, -4.277, 5.056], [-3.038, -10.341, 5.03], [-1.519, -4.277, 5.056], [0.0, -10.341, 5.03], [-4.556, -7.902, 6.299], [-3.039, -1.894, 6.266], [-1.518, -7.902, 6.298], [-0.001, -1.894, 6.267], [-4.556, -4.807, 6.778], [-1.518, -4.807, 6.778], [-3.037, -10.801, 6.791], [0.001, -10.801, 6.791], [-4.557, -11.802, 7.046], [-1.518, -11.802, 7.046], [0.001, -5.688, 7.27], [-3.037, -5.688, 7.27], [-1.521, -1.409, 7.387], [-4.559, -1.409, 7.387], [-6.075, -7.623, 7.476], [-3.037, -7.623, 7.476], [-3.036, -9.497, 8.132], [-6.074, -9.496, 8.132], [-4.559, -3.477, 8.168], [-1.52, -3.477, 8.168], [-3.041, -1.362, 8.752], [-0.003, -1.362, 8.752], [-4.555, -7.477, 8.894], [-1.516, -7.477, 8.894], [-0.002, -3.314, 9.293], [-3.04, -3.314, 9.293], [-4.552, -9.39, 9.524], [-1.514, -9.39, 9.524], [-4.554, -11.279, 9.736], [-1.515, -11.279, 9.736], [0.0, -5.119, 10.219], [-3.038, -5.119, 10.219], [-3.035, -0.064, 10.205], [-6.074, -0.064, 10.205], [-4.554, -6.379, 10.441], [-1.516, -6.379, 10.441], [-3.029, -9.16, 10.813], [-6.067, -9.16, 10.812], [-3.009, -2.79, 11.033], [-6.047, -2.79, 11.033], [-3.023, -4.307, 12.375], [-6.061, -4.307, 12.375], [-6.063, -7.588, 12.387], [-3.024, -7.588, 12.387], [-6.06, -1.367, 12.48], [-3.022, -1.367, 12.48], [-3.025, -10.5, 12.499], [-6.063, -10.5, 12.499], [-4.544, -5.928, 13.088], [-1.506, -5.928, 13.088], [-4.545, -12.067, 13.224], [-1.506, -12.067, 13.224], [-1.506, -9.03, 13.264], [-4.544, -9.03, 13.264], [-4.543, -2.871, 13.316], [-1.505, -2.871, 13.316], [-6.063, -5.955, 14.096], [-3.025, -5.955, 14.096], [-6.064, -12.062, 14.239], [-3.025, -12.062, 14.239], [-3.025, -9.005, 14.233], [-6.063, -9.005, 14.233], [-3.024, -2.89, 14.28], [-6.062, -2.89, 14.28], [-1.504, -7.449, 14.883], [-4.543, -7.449, 14.883], [-4.543, -4.454, 14.899], [-1.504, -4.454, 14.899], [-4.543, -10.544, 14.959], [-1.505, -10.544, 14.959], [-4.542, -1.334, 14.964], [-1.504, -1.334, 14.964], [-3.023, -8.995, 16.76], [-3.022, -5.953, 16.752], [-3.022, -2.897, 16.765], [-3.023, -12.072, 16.777], [-6.061, -8.995, 16.76], [-6.06, -5.953, 16.752], [-6.061, -2.897, 16.765], [-6.061, -12.072, 16.777], [-1.505, -10.534, 17.494], [-1.505, -7.476, 17.486], [-1.505, -4.424, 17.483], [-1.505, -1.36, 17.494], [-4.543, -10.534, 17.494], [-4.543, -7.476, 17.486], [-4.543, -4.424, 17.483], [-4.543, -1.36, 17.494], [-1.504, -9.007, 18.516], [-1.504, -5.95, 18.513], [-1.504, -2.892, 18.518], [-1.504, -12.076, 18.529], [-4.543, -9.007, 18.516], [-4.542, -5.95, 18.513], [-4.542, -2.892, 18.518], [-4.542, -12.076, 18.529], [-3.023, -10.539, 19.247], [-3.023, -7.478, 19.244], [-3.022, -4.423, 19.244], [-3.022, -1.357, 19.247], [-6.061, -10.539, 19.247], [-6.061, -7.478, 19.244], [-6.06, -4.423, 19.244], [-6.06, -1.357, 19.247], [-1.503, -12.078, 21.069], [-1.505, -9.011, 21.072], [-1.504, -5.95, 21.072], [-1.502, -2.886, 21.071], [-4.541, -12.078, 21.069], [-4.543, -9.011, 21.072], [-4.542, -5.95, 21.072], [-4.54, -2.886, 21.071], [-6.063, -10.545, 21.794], [-6.063, -7.483, 21.802], [-6.061, -4.418, 21.796], [-6.06, -1.356, 21.799], [-3.024, -10.545, 21.794], [-3.025, -7.483, 21.802], [-3.022, -4.418, 21.796], [-3.022, -1.356, 21.799], [-1.506, -10.544, 22.824], [-1.507, -7.483, 22.833], [-1.502, -4.416, 22.825], [-1.501, -1.355, 22.83], [-4.544, -10.544, 22.824], [-4.545, -7.483, 22.833], [-4.54, -4.416, 22.825], [-4.539, -1.355, 22.83], [-6.06, -12.074, 23.55], [-6.065, -9.016, 23.559], [-6.061, -5.946, 23.552], [-6.056, -2.887, 23.559], [-3.022, -12.074, 23.55], [-3.027, -9.016, 23.559], [-3.022, -5.946, 23.552], [-3.018, -2.887, 23.559]]}, "structure_relaxed_in_r2scan": {"lattice_angstrom": [[-6.077, 0.0, 0.0], [0.0, -12.256, 0.0], [0.775, -1.505, 40.184]], "species": ["Mo", "Mo", "Mo", "Mo", "Mo", "Mo", "Mo", "Mo", "B", "B", "B", "B", "B", "B", "B", "B", "B", "B", "B", "B", "B", "B", "B", "B", "Mo", "Mo", "Mo", "Mo", "Mo", "Mo", "Mo", "Mo", "O", "O", "O", "O", "Ga", "Ga", "Ga", "Ga", "O", "O", "O", "O", "Ga", "Ga", "Ga", "Ga", "O", "O", "O", "O", "O", "O", "O", "O", "Ga", "Ga", "Ga", "Ga", "O", "O", "O", "O", "Ga", "Ga", "Ga", "Ga", "O", "O", "O", "O", "O", "O", "O", "O", "Ga", "Ga", "Ga", "Ga", "O", "O", "O", "O", "Ga", "Ga", "Ga", "Ga", "O", "O", "O", "O", "O", "O", "O", "O", "Ga", "Ga", "Ga", "Ga", "O", "O", "O", "O", "Ga", "Ga", "Ga", "Ga", "O", "O", "O", "O", "O", "O", "O", "O", "Ga", "Ga", "Ga", "Ga", "O", "O", "O", "O", "Ga", "Ga", "Ga", "Ga", "O", "O", "O", "O", "O", "O", "O", "O", "Ga", "Ga", "Ga", "Ga", "O", "O", "O", "O", "Ga", "Ga", "Ga", "Ga", "O", "O", "O", "O", "O", "O", "O", "O", "Ga", "Ga", "Ga", "Ga", "O", "O", "O", "O", "Ga", "Ga", "Ga", "Ga", "O", "O", "O", "O", "O", "O", "O", "O", "Ga", "Ga", "Ga", "Ga", "O", "O", "O", "O", "Ga", "Ga", "Ga", "Ga", "O", "O", "O", "O", "Mo", "Mo", "Mo", "Mo", "Mo", "Mo", "Mo", "Mo", "B", "B", "B", "B", "B", "B", "B", "B", "B", "B", "B", "B", "B", "B", "B", "B", "Mo", "Mo", "Mo", "Mo", "Mo", "Mo", "Mo", "Mo", "Mo", "Mo", "Mo", "Mo", "Mo", "Mo", "Mo", "Mo", "B", "B", "B", "B", "B", "B", "B", "B", "B", "B", "B", "B", "B", "B", "B", "B", "Mo", "Mo", "Mo", "Mo", "Mo", "Mo", "Mo", "Mo", "Mo", "Mo", "Mo", "Mo", "Mo", "Mo", "Mo", "Mo", "B", "B", "B", "B", "B", "B", "B", "B", "B", "B", "B", "B", "B", "B", "B", "B", "Mo", "Mo", "Mo", "Mo", "Mo", "Mo", "Mo", "Mo"], "cartesian_positions_angstrom": [[-2.29, -5.955, -14.875], [-5.329, -5.955, -14.875], [-2.264, -12.089, -14.876], [-5.302, -12.089, -14.876], [-5.328, -9.041, -14.847], [-5.304, -2.912, -14.845], [-2.29, -9.041, -14.847], [-2.266, -2.912, -14.845], [-3.804, -7.519, -14.077], [-0.766, -7.519, -14.077], [-0.749, -1.392, -14.077], [-3.788, -1.392, -14.077], [-0.747, -4.422, -14.038], [-3.785, -4.422, -14.038], [-0.77, -10.552, -14.037], [-3.808, -10.552, -14.037], [-3.801, -5.963, -13.149], [-0.763, -5.963, -13.149], [-0.754, -12.092, -13.146], [-3.792, -12.092, -13.146], [-0.767, -9.038, -13.043], [-3.806, -9.038, -13.043], [-0.749, -2.91, -13.046], [-3.787, -2.91, -13.046], [-2.285, -7.446, -12.358], [-5.323, -7.446, -12.358], [-5.307, -1.321, -12.358], [-2.269, -1.321, -12.358], [-2.24, -4.499, -12.318], [-5.278, -4.499, -12.318], [-2.315, -10.629, -12.32], [-5.353, -10.629, -12.32], [-2.689, -5.983, -10.733], [-5.728, -5.983, -10.733], [-1.872, -12.111, -10.732], [-4.91, -12.111, -10.733], [-1.398, -8.732, -10.31], [-4.437, -8.732, -10.31], [-0.121, -2.604, -10.309], [-3.159, -2.604, -10.309], [-2.997, -9.939, -10.045], [-6.035, -9.939, -10.045], [-1.558, -3.814, -10.044], [-4.596, -3.814, -10.044], [-0.238, -11.796, -9.483], [-4.324, -5.669, -9.48], [-3.276, -11.796, -9.483], [-1.285, -5.669, -9.48], [-0.13, -1.429, -8.784], [-1.388, -7.556, -8.784], [-4.426, -7.556, -8.784], [-3.168, -1.429, -8.784], [-2.955, -5.484, -8.107], [-4.641, -11.612, -8.107], [-5.993, -5.484, -8.107], [-1.602, -11.612, -8.107], [-2.971, -7.401, -7.421], [-6.009, -7.401, -7.421], [-4.624, -1.272, -7.421], [-1.586, -1.272, -7.421], [-4.577, -3.185, -7.126], [-3.018, -9.313, -7.125], [0.02, -9.313, -7.125], [-1.539, -3.185, -7.126], [-3.055, -4.156, -6.801], [-1.502, -10.285, -6.801], [-4.54, -10.285, -6.801], [-6.093, -4.156, -6.801], [-4.514, -7.038, -6.251], [-3.081, -0.91, -6.251], [-1.476, -7.038, -6.251], [-0.043, -0.91, -6.252], [-4.554, -10.753, -5.027], [-3.041, -4.625, -5.027], [-1.516, -10.753, -5.027], [-0.003, -4.625, -5.027], [-4.557, -7.505, -4.484], [-3.038, -1.377, -4.484], [-1.519, -7.505, -4.484], [0.0, -1.377, -4.484], [-4.557, -2.371, -4.196], [-3.038, -8.498, -4.196], [-1.519, -2.371, -4.196], [0.0, -8.498, -4.196], [-4.557, -4.28, -3.866], [-3.038, -10.408, -3.866], [-1.519, -4.28, -3.866], [0.0, -10.408, -3.866], [-4.557, -6.171, -3.178], [-3.038, -0.043, -3.178], [-1.519, -6.171, -3.178], [0.0, -0.043, -3.178], [-4.557, -10.242, -2.462], [-3.038, -4.115, -2.462], [-1.519, -10.242, -2.462], [0.0, -4.115, -2.462], [-4.557, -12.133, -1.775], [-3.038, -6.005, -1.775], [-1.519, -12.133, -1.775], [0.0, -6.005, -1.775], [-4.557, -1.787, -1.445], [-3.038, -7.915, -1.445], [-1.519, -1.787, -1.445], [0.0, -7.915, -1.445], [-4.557, -8.908, -1.156], [-3.038, -2.78, -1.156], [-1.519, -8.908, -1.156], [0.0, -2.78, -1.156], [-4.557, -5.652, -0.616], [-3.038, -11.78, -0.616], [-1.519, -5.652, -0.616], [0.0, -11.78, -0.616], [-4.557, -9.376, 0.616], [-3.038, -3.248, 0.616], [-1.519, -9.376, 0.616], [0.0, -3.248, 0.616], [-4.557, -6.119, 1.156], [-3.038, -12.247, 1.156], [-1.519, -6.119, 1.156], [0.0, -12.247, 1.156], [-4.557, -0.985, 1.445], [-3.038, -7.113, 1.445], [-1.519, -0.985, 1.445], [0.0, -7.113, 1.445], [-4.557, -2.894, 1.775], [-3.038, -9.022, 1.775], [-1.519, -2.894, 1.775], [0.0, -9.022, 1.775], [-4.557, -4.785, 2.462], [-3.038, -10.913, 2.462], [-1.519, -4.785, 2.462], [0.0, -10.913, 2.462], [-4.557, -8.857, 3.178], [-3.038, -2.729, 3.178], [-1.519, -8.857, 3.178], [0.0, -2.729, 3.178], [-4.557, -10.747, 3.866], [-3.038, -4.619, 3.866], [-1.519, -10.747, 3.866], [0.0, -4.619, 3.866], [-4.557, -0.401, 4.196], [-3.038, -6.529, 4.196], [-1.519, -0.401, 4.196], [0.0, -6.529, 4.196], [-4.557, -7.522, 4.484], [-3.038, -1.394, 4.484], [-1.519, -7.522, 4.484], [0.0, -1.394, 4.484], [-4.558, -4.286, 5.035], [-3.038, -10.359, 5.01], [-1.519, -4.286, 5.035], [-0.0, -10.359, 5.01], [-4.557, -7.91, 6.281], [-3.04, -1.908, 6.248], [-1.519, -7.91, 6.281], [-0.002, -1.907, 6.249], [-4.558, -4.807, 6.773], [-1.52, -4.807, 6.773], [-3.04, -10.822, 6.788], [-0.001, -10.822, 6.788], [-4.559, -11.831, 6.982], [-1.52, -11.831, 6.982], [-0.0, -5.703, 7.209], [-3.039, -5.703, 7.209], [-1.522, -1.426, 7.399], [-4.56, -1.426, 7.399], [-6.075, -7.637, 7.488], [-3.037, -7.637, 7.488], [-3.037, -9.514, 8.095], [-6.075, -9.513, 8.095], [-4.56, -3.481, 8.143], [-1.522, -3.481, 8.143], [-3.043, -1.369, 8.73], [-0.005, -1.369, 8.729], [-4.555, -7.487, 8.87], [-1.516, -7.487, 8.87], [-0.004, -3.337, 9.286], [-3.042, -3.337, 9.286], [-4.552, -9.407, 9.517], [-1.513, -9.407, 9.517], [-4.558, -11.304, 9.659], [-1.519, -11.304, 9.659], [-0.002, -5.119, 10.158], [-3.041, -5.119, 10.158], [-3.04, -0.04, 10.21], [-6.078, -0.04, 10.21], [-4.555, -6.359, 10.457], [-1.517, -6.359, 10.457], [-3.03, -9.165, 10.759], [-6.068, -9.165, 10.759], [-2.998, -2.785, 11.001], [-6.036, -2.785, 11.001], [-3.02, -4.294, 12.408], [-6.059, -4.294, 12.408], [-6.059, -7.577, 12.406], [-3.021, -7.577, 12.406], [-6.059, -1.374, 12.475], [-3.021, -1.374, 12.475], [-3.022, -10.479, 12.536], [-6.06, -10.479, 12.536], [-4.54, -5.912, 13.073], [-1.502, -5.912, 13.073], [-4.541, -12.069, 13.165], [-1.503, -12.069, 13.165], [-1.502, -9.021, 13.237], [-4.541, -9.021, 13.237], [-4.539, -2.873, 13.281], [-1.501, -2.873, 13.281], [-6.059, -5.955, 14.109], [-3.021, -5.955, 14.109], [-6.06, -12.055, 14.189], [-3.022, -12.055, 14.189], [-3.022, -9.006, 14.23], [-6.06, -9.006, 14.229], [-3.021, -2.885, 14.28], [-6.06, -2.885, 14.28], [-1.501, -7.461, 14.904], [-4.54, -7.461, 14.904], [-4.54, -4.453, 14.894], [-1.502, -4.453, 14.894], [-4.54, -10.557, 14.962], [-1.502, -10.557, 14.962], [-4.542, -1.33, 14.937], [-1.503, -1.33, 14.937], [-3.022, -9.008, 16.745], [-3.022, -5.955, 16.729], [-3.021, -2.891, 16.752], [-3.022, -12.068, 16.754], [-6.061, -9.008, 16.745], [-6.06, -5.955, 16.729], [-6.06, -2.891, 16.752], [-6.06, -12.068, 16.754], [-1.502, -10.54, 17.479], [-1.502, -7.477, 17.466], [-1.503, -4.422, 17.454], [-1.503, -1.359, 17.475], [-4.54, -10.54, 17.479], [-4.54, -7.477, 17.466], [-4.541, -4.422, 17.454], [-4.541, -1.359, 17.475], [-1.503, -9.009, 18.51], [-1.503, -5.95, 18.497], [-1.502, -2.888, 18.508], [-1.503, -12.076, 18.514], [-4.542, -9.009, 18.51], [-4.541, -5.95, 18.497], [-4.54, -2.888, 18.508], [-4.541, -12.076, 18.514], [-3.022, -10.541, 19.242], [-3.022, -7.476, 19.235], [-3.022, -4.422, 19.227], [-3.022, -1.353, 19.238], [-6.06, -10.541, 19.242], [-6.06, -7.476, 19.235], [-6.06, -4.422, 19.227], [-6.06, -1.353, 19.238], [-1.502, -12.074, 21.056], [-1.501, -9.013, 21.052], [-1.503, -5.947, 21.052], [-1.505, -2.887, 21.051], [-4.54, -12.074, 21.056], [-4.539, -9.013, 21.052], [-4.541, -5.947, 21.052], [-4.543, -2.887, 21.051], [-6.058, -10.542, 21.787], [-6.061, -7.479, 21.778], [-6.062, -4.416, 21.781], [-6.058, -1.354, 21.777], [-3.02, -10.542, 21.787], [-3.023, -7.479, 21.778], [-3.024, -4.416, 21.781], [-3.02, -1.354, 21.777], [-1.5, -10.542, 22.82], [-1.506, -7.482, 22.807], [-1.506, -4.415, 22.815], [-1.5, -1.355, 22.806], [-4.538, -10.542, 22.82], [-4.544, -7.482, 22.807], [-4.544, -4.415, 22.815], [-4.538, -1.355, 22.806], [-6.051, -12.081, 23.542], [-6.06, -9.008, 23.546], [-6.07, -5.952, 23.537], [-6.059, -2.881, 23.546], [-3.012, -12.081, 23.542], [-3.021, -9.008, 23.546], [-3.032, -5.952, 23.537], [-3.021, -2.881, 23.546]]}}], "notes_on_the_results": {"notes": ["at electron barriers under 0.31 eV the Fermi level is inside r²SCAN's own conduction band, whose electrons may hold the barrier up", "the valence edge is the highest level on the k-mesh, without spin–orbit coupling, so the gap and the hole barrier may be a little over this method's converged values"]}, "run_times": ["structure search with the learned potential PET-MAD, 2 runs (256 to 288 atoms): 1,523 to 1,759 s each on 16 vCPUs (AMD EPYC).", "r²SCAN relaxation (288 atoms): 988 s on 16 vCPUs (Intel Xeon).", "r²SCAN single point (288 atoms): 807 s on 60 vCPUs (Intel Xeon)."]}